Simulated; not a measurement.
{"formula": "La2ScRhO6", "space_group": "P2_1/c", "property": "surface energy and band edges", "of": {"face": "(0 0 1)", "termination": "half a plane of La2O2, with 2 O at 1.63 Å beneath it as cut"}, "method": {"name": "r²SCAN on a slab, with HSE06 for the band edges that are marked so", "program": "dft", "known_error": "In our tests on ten faces, ionisation energies were on average 0.4 eV off in HSE06 and 0.8 in r²SCAN, and up to 1.1 and 1.7 too low (MgO), and seven faces' affinities 0.3 and 0.4 eV off on average, and up to 0.9 and 1.2; the surface energy is untested."}, "notes": ["The band edges are the crystal's own, and leave out the face's states in the gap.", "The cut leaves half of one plane on each side, and a face that ends in a whole plane can have very different values.", "The cut breaks 24.9 La–O (2.43 to 2.83 Å) and 6.2 Rh–O (2.05 Å) bonds per nm², for the two new faces together.", "The slab is bare and stoichiometric. A learned potential (PET-OMat) chose its cut and starting positions, from which r²SCAN relaxed it, with its middle held. A reconstruction may have been missed.", "The remaining notes are on the crystal's structure and ground state.", "In our tests on compounds of Rh, Ir, Pd, Pt or Au with oxygen or a halogen, the gap in r²SCAN was typically 30 to 50% narrower than HSE06's, which may itself be too wide."], "caution": "Some of these results are doubtful; see the notes after them.", "structure": {"cell": {"a": 5.618, "b": 5.716, "c": 9.741, "beta": 124.95}, "sites": [["La", "4e", 0.2611, 0.0455, 0.7507], ["Sc", "2a", 0, 0, 0], ["Rh", "2d", 0.5, 0, 0.5], ["O", "4e", 0.1636, 0.0239, 0.2518], ["O", "4e", 0.255, 0.7062, 0.0472], ["O", "4e", 0.3422, 0.2083, 0.0461]], "relaxed_in": "r²SCAN", "starting_structure": "a guess, made by putting other elements into another crystal's structure, and relaxing or resizing it with learned potentials", "slab": {"atoms": 60, "thickness_A": 24.0, "surface_cell": {"a": 5.62, "b": 5.72, "gamma": 90.0}}}, "values": {"surface_energy_J_per_m2": 2.11, "ionisation_energy_eV": 3.23, "electron_affinity_eV": 1.12, "ionisation_energy_hse06_eV": 3.95, "electron_affinity_hse06_eV": 0.35, "gap_at_face_eV": 0.77, "empty_surface_states_below_conduction_bottom_eV": 1.34, "tensile_surface_stress_averaged_over_directions_N_per_m": 0.0, "outer_atoms_move_out_from_slab_middle_A": {"La": -0.31, "O": -0.03}}, "ground_state": {"method": "r²SCAN", "program": "dft", "energy_above_hull_meV_per_atom": 0, "magnetic_order": "none"}, "notes_on_the_results": {"notes": ["Another cut of this face, which the learned potential puts about as low or lower, wasn't calculated to the end or failed a check."]}, "run_times": {"this_property": ["The learned potential PET-OMat, first guess at the structure, which DFT may not use (20 atoms): 12 s on 4 vCPUs (AMD EPYC).", "The learned potential PET-OMat, screening and relaxations of candidate slabs, 4 runs (at most 128 atoms): from 64 s (1 face) to 5.7 min (14 faces) on 16 vCPUs, summing to 10 min.", "r²SCAN relaxation in a fixed cell, 6 runs (cell with vacuum): from 22 s (40 atoms, 9 k-points, 6 steps) to 55 s (60 atoms, 16 k-points, 5 steps) on 16 vCPUs (AMD EPYC), summing to 3.3 min.", "r²SCAN single point, 14 runs: from 10 s (20 atoms, 5×5×5 k-mesh) to 11 min (120 atoms, 50 k-points, cell with vacuum) on 16 vCPUs (AMD EPYC), summing to 23 min.", "r²SCAN single point, 6 runs: from 14 s (20 atoms, 4×4×4 k-mesh) to 44 s (40 atoms, 6 k-points, cell with vacuum) on 4 vCPUs (AMD EPYC), summing to 2.9 min.", "r²SCAN single point with band energies, 3 runs (60 atoms, cell with vacuum): from 71 s (12 k-points, bands at 22 k-points) to 89 s (12 k-points, bands at 29 k-points) on 16 vCPUs (AMD EPYC), summing to 3.9 min.", "r²SCAN single point with band energies, 2 runs (20 atoms, 36 k-points, bands at 1 k-point): 9 s each on 4 vCPUs (AMD EPYC).", "HSE06 single point with band energies (20 atoms, 36 k-points, bands at 4 k-points): 22 s on 16 vCPUs (AMD EPYC).", "HSE06 single point, 3 runs (40 atoms, cell with vacuum): from 58 s to 80 s (both of those: 6 k-points) on 16 vCPUs (AMD EPYC), summing to 3.3 min.", "Together these used 12 vCPU-hours.", "These runs were for 5 cuts of its faces together."]}}